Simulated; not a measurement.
{"formula": "Li3DySe3", "space_group": "R-3", "property": "relaxed structure and formation energy", "method": {"name": "r²SCAN", "program": "our DFT code", "known_error": "On compounds of trivalent lanthanides with 4f in the core in our tests, it missed measured volumes by 1.5% and five formation enthalpies by 0.1 eV per atom on average. Its competing phases and elements may have used any of our builds. Put on one zero, their energies agreed within 0.13 meV per atom in nine of ten, but about one magnetic run in fifty ended in another state."}, "notes": ["A learned potential took the relaxation's first steps, and DFT finished it. No distortion of lower symmetry was looked for, except any that an order of spins or orbitals brings, so the crystal may be unstable against one.", "The hull is built from a list of measured and predicted phases of these elements, in the same method. Most of those were relaxed by a learned potential and then loosely by DFT, which in a few left the potential's cell as it was.", "The formation energy is relative to bcc Li, hcp Dy (taken without spin, though weak 5d moments would lower that metal by about 20 meV per atom in r²SCAN with 4f frozen) and trigonal Se.", "Our list of phases has no other structure of this formula, so none was compared.", "Dy is calculated as trivalent, with its 4f electrons held in the core, so their moment and levels are left out. Its PAW file is pslibrary's, regenerated with an added f projector that was set by agreement with VASP.", "Holding 4f in the core leaves false steps in formation energy from one lanthanide to the next. The energy above the hull mostly cancels these steps. A frozen 4f shell overstates the lanthanides' contraction. In our r²SCAN tests against measured cells, insulators' volumes were typically 2% too large with Pr or Nd and 1 to 2% too small with Dy to Tm, against 0.5% too large with Y, La or Lu.", "The gap in r²SCAN is usually too narrow, but the 4f levels that are left out, above all Pr's and Tb's, can really lie inside a wide gap, and make the real one narrower still."], "structure": {"cell": {"a": 7.286, "c": 20.124}, "sites": [["Li", "18f", 0.009, 0.3069, 0.1211], ["Dy", "6c", 0, 0, 0.3339], ["Se", "18f", 0.0041, 0.3634, 0.9174]], "relaxed_in": "r²SCAN", "before_relaxation": {"source": "a calculated one from the Alexandria database", "space_group": "R-3", "cell": {"a": 7.334, "c": 20.195}, "sites": [["Li", "18f", 0.0087, 0.3077, 0.1209], ["Dy", "6c", 0, 0, 0.3339], ["Se", "18f", 0.0041, 0.3631, 0.9174]]}}, "values": {"formation_energy_eV_per_atom": -1.71, "energy_above_hull_meV_per_atom": 24, "band_gap_eV": 2.96, "gap_is_direct": false, "least_direct_gap_eV": 3.33, "density_g_per_cm3": 4.53, "volume_Å3_per_atom": 22.03, "magnetic_order_without_4f_moments": "none", "dimensions_of_bonding": 3, "is_polar": false, "nearest_neighbours_Å": {"Li–Se": 2.54, "Dy–Se": 2.85}, "neighbours": {"Li": "4 Se at 2.54 to 2.61 Å [LiSe₄ tetrahedron, angles 101 to 125°]", "Dy": "6 Se (3 at 2.85 and 3 at 2.88 Å) [DySe₆ octahedron, angles 86 to 96°]", "Se": "4 Li at 2.54 to 2.61 Å and 2 Dy at 2.85 and 2.88 Å"}, "shortest_distances_of_other_pairs_Å": {"Li–Li": 2.98, "Li–Dy": 3.49}, "lowest_mixture_of_other_formulas": [{"formula": "LiDySe2", "space_group": "R-3m", "share_of_atoms": 0.571, "formation_energy_eV_per_atom": -1.963, "structure_is_from": "the Materials Project"}, {"formula": "Li2Se", "space_group": "Fm-3m", "share_of_atoms": 0.429, "formation_energy_eV_per_atom": -1.429, "structure_is_from": "the Materials Project"}], "energy_above_that_mixture_meV_per_atom": 24}, "notes_on_the_results": {"notes": ["Through its 4 Se, Li shares edges with 3 Li and 2 Dy, and corners with 6 Li (Li–Se–Li 96 to 121°) and 4 Dy. Through its 6 Se, Dy shares edges with 6 Li and 3 Dy, and corners with 12 Li.", "No moments survive from a start with parallel spins.", "The band gap is indirect, from Γ to the zone-boundary point k = (0.5, 0, 0.5). The least direct gap lies at a point near k = (0.35, 0.04, 0.1). Here k is in the reciprocal axes of the conventional cell."]}, "run_times": {"relaxation_and_ground_state": ["The learned potential PET-OMat, first guess at the structure, which DFT may not use (14 atoms): 13 s on 4 vCPUs (Intel Xeon).", "Our DFT code, r²SCAN single point, 2 runs (14 atoms): 10 s (5×5×5 k-mesh) and 11 s (50 k-points, spin-polarised) on 4 vCPUs (AMD EPYC).", "Our DFT code, r²SCAN relaxation (14 atoms, 50 k-points, 5 steps): 5 s on 16 vCPUs (AMD EPYC).", "Our DFT code, r²SCAN single point with band energies, 2 runs (14 atoms, 50 k-points): 9 s (bands at 37 k-points) and 14 s (bands at 19 k-points) on 4 vCPUs (AMD EPYC).", "Our DFT code, r²SCAN single point with band energies (14 atoms, 50 k-points, bands at 41 k-points): 4 s on 16 vCPUs (AMD EPYC).", "Together these used 6.2 vCPU-minutes."]}}